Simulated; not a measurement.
{"formula": "ZnGa2S4", "space_group": "I-4", "property": "relaxed structure and ground state", "method": {"name": "r²SCAN-L", "program": "VASP 6.6.1", "in_general": "The crystal is relaxed with density functional theory in VASP, a plane-wave PAW code, using r²SCAN-L, a meta-GGA functional that takes the density's Laplacian in place of the orbitals' kinetic energy, with spin. DFT starts from a learned potential's guess (PET-MAD or PET-OMat) where that lies near the starting structure, and from the starting structure too where the guess goes far. A few collinear magnetic orders are tried wherever a moment survives, and the relaxation keeps the starting symmetry unless such an order lowers it. All this is at 0 K, for perfectly ordered crystals, without zero-point energy, spin–orbit coupling, a Hubbard U or long-range dispersion forces. VASP gives the energies, forces and stresses, and our own optimiser moves the atoms and the cell, with the stress corrected for the finite cutoff. With moments it converges badly in VASP at these settings. In our tests on 16 small magnets a tenth of its runs failed, and only four crystals had a result after four or more hours on 16 CPUs. Four elements that it doesn't take here converged in it to energies that seem too low by over 0.1 eV per atom, and a compound could do the same.", "caveats": ["In our tests this functional took one or more elements, which it isn't run on, to energies that seem too low by over 0.1 eV per atom. A compound could do the same."]}, "structure": {"cell": {"a": 5.313, "c": 10.402}, "sites": [["Zn", "2a", 0, 0, 0], ["Ga", "2b", 0, 0, 0.5], ["Ga", "2c", 0, 0.5, 0.25], ["S", "8g", 0.2398, 0.2517, 0.6306]], "relaxed_in": "r²SCAN-L", "starting_structure": "a calculated one from the Materials Project", "before_relaxation": {"space_group": "I-4", "cell": {"a": 5.309, "c": 10.415}, "sites": [["Zn", "2a", 0, 0, 0], ["Ga", "2b", 0, 0, 0.5], ["Ga", "2c", 0, 0.5, 0.25], ["S", "8g", 0.2409, 0.2506, 0.6301]]}}, "values": {"volume_Å3_per_atom": 20.97, "density_g_per_cm3": 3.77, "formation_energy_eV_per_atom": -0.852, "band_gap_eV": 2.64, "least_direct_gap_eV": 2.64, "magnetic_order": "none"}, "notes_on_the_results": {"notes": ["Relaxed ZnGa₂S₄: space group I-4, 7 atoms in the primitive cell, 20.97 Å³ per atom, 3.77 g/cm³", "Neighbours: Zn has 4 S at 2.34 Å [ZnS₄ tetrahedron]. Ga1 has 4 S at 2.29 Å [GaS₄ tetrahedron]. Ga2 has 4 S at 2.29 Å [GaS₄ tetrahedron, angles 107 to 114°]. S has 2 Ga at 2.29 Å and 1 Zn at 2.34 Å. The shortest Zn–Ga distance is 3.72 Å and Ga–Ga 3.72 Å.", "Formation energy: −0.852 eV per atom, from hcp Zn (space group P6_3/mmc), α-Ga (space group Cmce) and orthorhombic S₈ (space group Fddd).", "Magnetism: no moments survive from a start with parallel spins.", "Band gap (r²SCAN-L): 2.64 eV, direct, at Γ."]}, "run_times": {"this_calculation": ["VASP, r²SCAN-L single point, 2 runs (7 atoms): 70 s (32 k-points, spin-polarised, light settings) and 2.1 min (128 k-points) on 4 vCPUs (Intel Xeon).", "The learned potential PET-OMat, finite-difference Hessian to precondition DFT's relaxation (7 atoms): 8 s on 4 vCPUs (AMD EPYC).", "VASP, r²SCAN-L relaxation (7 atoms, 32 k-points, 3 steps): 3.6 min on 4 vCPUs (Intel Xeon).", "VASP, r²SCAN-L single point with band energies (7 atoms, 75 k-points, bands at 108 k-points): 1.9 min on 16 vCPUs (AMD EPYC).", "Together these used 59 vCPU-minutes."]}}